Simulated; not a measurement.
{"formula": "TiCl3", "space_group": "C2/c", "property": "lattice thermal conductivity", "of": {"temperature_K": 600}, "method": {"name": "the phonons' Boltzmann equation with three-phonon, four-phonon and isotope scattering but none by spins, and wave-like tunnelling between branches, on forces from r²SCAN+U+rVV10", "program": "The DFT code, phono3py 4.13 and FourPhonon 1.3, with our own scripts for the force constants", "known_error": "In our test of r²SCAN+rVV10 near 300 K on 14 crystals of layers or chains, and none of molecules, it was typically a factor of 1.4 from the measured value, and mostly too high. None of those was a metal or a magnet, or held hydrogen."}, "notes": ["The conductivity is a mean over directions, for the perfect lattice as it is at 0 K, whether or not that survives to this temperature.", "The force constants were fitted to the forces in 22 randomly displaced supercells, with Born charges found by perturbation theory with PBEsol+U, on the crystal as relaxed in that, with a U of 4 eV on Ti.", "The strongest bonds set the cubic forces' share, which says little of a loosely held atom.", "The carriers' medians are weighted by the heat that each mode carries, and that of the free path needn't be the product of the other two. These medians follow whichever modes still carry the heat, so more scattering can raise them.", "Branches are counted from the lowest at each wavevector.", "The phonons' mesh has 450 wavevectors, and a listed mode's share of the heat is that of all its equivalent wavevectors together. The modes nearest Γ also stand for the longer waves that the mesh misses, so their shares, and those of the lowest frequencies, depend on the mesh. The four-phonon rates are sampled at random, so the lifetime and share of a mode that is scattered mostly that way can be far off.", "Tunnelling between branches is in the conductivity, and is left out of the shares of the heat and of the medians.", "An element's sites are numbered in the order in which the structure lists them.", "The heat capacity and the diffusivity too are the vibrations' alone.", "Wavevectors q are in the reciprocal axes of the conventional cell.", "The remaining notes are on the crystal's structure and ground state.", "In our tests on five chlorides and bromides, the gap in r²SCAN with a U was up to 1.5 eV too narrow.", "r²SCAN+U+rVV10 can choose the wrong magnetic order, or give one to a crystal that really has none.", "A U can give moments to a compound with one d electron that really has none, as it does the metal SrVO₃, and VO₂, whose ions really pair."], "caution": "Some of these results are doubtful; see the notes after them.", "values": {"conductivity_W_per_m_K": 1.4, "conductivity_by_axis_W_per_m_K": {"a": 1.9, "b": null, "c": null}, "isotopically_pure_conductivity_W_per_m_K": 1.4, "conductivity_in_100_nm_grains_W_per_m_K": 1.3, "frequency_below_which_heat_is_carried_in_100_nm_grains_cm-1": {"50%": 56, "90%": 145}, "percent_of_heat_by_the_lowest_three_branches_in_100_nm_grains": 41, "lattice_thermal_diffusivity_mm2_per_s": 0.83, "isochoric_heat_capacity_MJ_per_m3_K": 1.67, "heat_carriers": {"median_free_path_nm": 6.6, "median_speed_km_per_s": 2.1, "median_lifetime_ps": 2.7, "percent_of_heat_capacity_that_carries_half_the_heat": 2.7}, "frequency_below_which_heat_is_carried_cm-1": {"50%": 53, "90%": 137}, "percent_of_heat_by_frequency_cm-1": {"0 to 50": 45, "50 to 100": 35, "100 to 150": 11, "150 to 200": 2, "200 to 250": 1, "250 to 300": 2, "over 300": 4}, "percent_of_heat_by_branch": {"1": 13, "2": 16, "3": 15, "4": 10, "5": 14, "6": 7, "7 to 48": 25}, "modes_that_carry_the_most_heat": [{"branch": 3, "at": "q = (0, 1/5, 0)", "equivalent_wavevectors": 2, "frequency_cm-1": 25, "speed_km_per_s": 4.0, "lifetime_ps": 17, "percent_of_heat": 2.3}, {"branch": 3, "at": "q = (1/9, 0, 0)", "equivalent_wavevectors": 2, "frequency_cm-1": 26, "speed_km_per_s": 4.2, "lifetime_ps": 15, "percent_of_heat": 2.2}, {"branch": 2, "at": "q = (1/9, 0, 0)", "equivalent_wavevectors": 2, "frequency_cm-1": 16, "speed_km_per_s": 2.7, "lifetime_ps": 20, "percent_of_heat": 1.2}, {"branch": 3, "at": "q = (0, 1/5, 1/5)", "equivalent_wavevectors": 4, "frequency_cm-1": 27, "speed_km_per_s": 3.5, "lifetime_ps": 6.9, "percent_of_heat": 1.2}, {"branch": 2, "at": "q = (1/9, 1/5, 0)", "equivalent_wavevectors": 4, "frequency_cm-1": 21, "speed_km_per_s": 2.2, "lifetime_ps": 16, "percent_of_heat": 1.2}, {"branch": 4, "at": "q = (1/9, 1/5, 1/5)", "equivalent_wavevectors": 4, "frequency_cm-1": 38, "speed_km_per_s": 3.9, "lifetime_ps": 5.8, "percent_of_heat": 1.1}, {"branch": 3, "at": "q = (1/9, 0, −1/5)", "equivalent_wavevectors": 2, "frequency_cm-1": 26, "speed_km_per_s": 4.0, "lifetime_ps": 9.6, "percent_of_heat": 1.1}, {"branch": 4, "at": "q = (1/9, 1/5, 0)", "equivalent_wavevectors": 4, "frequency_cm-1": 37, "speed_km_per_s": 3.6, "lifetime_ps": 5.5, "percent_of_heat": 1.0}], "heat_capacity_weighted_anharmonic_linewidth_percent_of_frequency": 5.0, "cubic_forces_at_classical_thermal_displacements_percent_of_harmonic": 28, "four_phonon_percent_of_heat_carrying_phonons_scattering": 23, "tunnelling_percent_of_conductivity": 18}, "structure": {"cell": {"a": 6.11, "b": 10.896, "c": 11.623, "beta": 90.52}, "sites": [["Ti", "4e", 0, 0.0054, 0.25], ["Ti", "4e", 0, 0.3287, 0.25], ["Cl", "8f", 0.1484, 0.1672, 0.1302], ["Cl", "8f", 0.1815, 0.156, 0.6311], ["Cl", "8f", 0.1811, 0.5099, 0.6313]], "relaxed_in": "r²SCAN+U+rVV10 (U = 1.4 eV on Ti)", "starting_structure": "a measured one from the Crystallography Open Database"}, "ground_state": {"method": "r²SCAN+U+rVV10", "program": "dft", "energy_above_hull_meV_per_atom": 0, "magnetic_order": "antiferromagnetic"}, "notes_on_the_results": {"notes": ["The lowest value by direction isn't settled, since much of it is tunnelling between modes, which this method overestimates across weakly bound layers or chains. So only the highest counts as a value.", "The forces are those of the antiferromagnetic state that was calculated, at 0 K. Its spins or orbitals then have less symmetry than the crystal, so the fit averages the force constants over their domains, and misses the harmonic forces by 4.6%. Heat that the spins carry is left out, and so is their scattering of phonons. That scattering would lower the lattice's part, above all where the spins are disordered. In our test at 300 K, MnF₂, MnO and MnTe, and NiO and Fe₂O₃ with a U, came out at 0.7 to 1.4 times their measured conductivities, but Cr₂O₃ at 3.4 times.", "The conductivity would be 29% higher without four-phonon scattering, and 5% lower in the relaxation-time approximation.", "Our own correction for the longest sound waves, which phono3py's mesh samples poorly, gives 7% of the conductivity.", "The grains' walls are taken to scatter every phonon. The conductivity in grains includes 0.26 W/(m K) of tunnelling, which was calculated again with the walls' scattering added to the modes' widths.", "Tunnelling isn't calculated again for the mean values without four-phonon scattering and with one isotope of each element, but is held at 0.26 W/(m K).", "By the fitted force constants, the lowest optical mode at Γ is 29 cm⁻¹, moving the atoms mostly along a, with 67% of its kinetic energy on Cl (23% on Cl2 and 22% on Cl3) and 33% on Ti (17% on Ti1 and 16% on Ti2); and the lowest mode of the waves that double the cell, at q = (0, 0, 1/2), is 16 cm⁻¹, with 68% of its kinetic energy on Cl (23% on Cl2 and 23% on Cl1) and 32% on Ti (17% on Ti1 and 16% on Ti2). Under 40 cm⁻¹ the fit can be off by tens of cm⁻¹, and can hide a weak instability. A mode can be low because its atoms are heavy, so these shares needn't show which atom is held most loosely.", "At 600 K its phonons are strongly damped. Heat then also shifts their frequencies, which is left out, and can change the value by a third or more.", "A separate calculation of its harmonic spectrum, by frozen waves, found no imaginary mode at its own wavevectors.", "The remaining notes are on the crystal's structure and ground state.", "In its magnetic order, a distortion shifts atoms by up to 0.01 Å, which is averaged out in the structure that is given."]}, "run_times": {"this_property": ["Drawing of randomly displaced supercells: 4 s on 4 vCPUs (AMD EPYC).", "r²SCAN+U+rVV10 single point, 24 runs (spin-polarised): from 13 min (320 atoms, 1 k-point) to 2.8 h (320 atoms, 6 k-points) on 32 vCPUs, summing to 14 h.", "r²SCAN+U+rVV10 single point, 2 runs (192 atoms, 1 k-point, spin-polarised): 7.0 to 7.2 min each on 16 vCPUs (AMD EPYC).", "PBEsol+U single point, 2 runs (64 atoms, 8 k-points, spin-polarised): 45 to 52 s each on 16 vCPUs (AMD EPYC).", "PBEsol+U search for the lowest filling of the orbitals (64 atoms, 2 k-points, spin-polarised, light settings): 20 min on 16 vCPUs (AMD EPYC).", "PBEsol+U relaxation, 3 runs (64 atoms, spin-polarised): from 59 s (8 k-points, 2 steps) to 3.9 min (8 k-points, 11 steps) on 16 vCPUs (AMD EPYC), summing to 7.9 min.", "PBEsol+U single point with band energies, 2 runs (64 atoms, 36 k-points, spin-polarised): 3.5 min (bands at 56 k-points) and 3.7 min (bands at 38 k-points) on 16 vCPUs (AMD EPYC).", "PBEsol+U DFPT permittivity and Born charges with their ground state (64 atoms, 12 k-points, 16-point k-mesh for the field's response in a reduced basis, spin-polarised): 31 min on 32 vCPUs (Intel Xeon).", "phono3py and FourPhonon, phonon Boltzmann transport with three-phonon scattering and randomly sampled four-phonon processes, after a fit of force constants to given forces (16 atoms, 450 three-phonon q-points): 4.7 min on 16 vCPUs (AMD EPYC).", "Together these used 487 vCPU-hours."]}}